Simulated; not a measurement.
{"formula": "Rh5IrPt4", "space_group": "P4/mmm", "property": "magnetic moments under pressure", "method": {"name": "r²SCAN, from cells of slightly less and more volume with the shape and atoms relaxed, at 0 K", "program": "dft", "known_error": "In our tests of r²SCAN on three strongly magnetic metals, the net moment's fall with pressure was within 12% of the measured one in two of them, but three times too small in YFe₂, and in 29 crystals whose d ln m/d ln V was 1 or more, another meta-GGA found no magnetic order in half, and typically differed by a factor of two in the rest."}, "notes": ["The values leave out spin–orbit coupling."], "caution": "The crystal's structure or ground state is in some doubt; see the notes after the results.", "structure": {"cell": {"a": 2.725, "c": 19.418}, "sites": [["Rh", "1a", 0, 0, 0], ["Rh", "2g", 0, 0, 0.2006], ["Rh", "2g", 0, 0, 0.4045], ["Ir", "1d", 0.5, 0.5, 0.5], ["Pt", "2h", 0.5, 0.5, 0.1003], ["Pt", "2h", 0.5, 0.5, 0.3015]], "relaxed_in": "r²SCAN", "starting_structure": "a calculated one from the Alexandria database"}, "values": {"log_moment_slope_with_log_volume": 8.48, "hydrostatic_bulk_modulus_GPa": 273}, "ground_state": {"method": "r²SCAN", "program": "dft", "energy_above_hull_meV_per_atom": 8, "magnetic_order": "ferrimagnetic", "kind_of_order_is_decided_in_this_method": false}, "notes_on_the_results": {"notes": ["With 2% less and more volume (steps of 0.02 in ln V), and the shape and atoms relaxed, in the same magnetic order, the pressure changes by +5.75 and −5.15 GPa, which is a bulk modulus of 273 GPa. Each 1% of volume changes a by 0.31% and c by 0.38%.", "The integral of the spin density's size, which is 0.25 μB per atom, changes by −18.10% when squeezed and by +15.82% when stretched, so d ln m/d ln V is 8.48. The net moment changes by −0.178 and +0.155 μB per formula unit.", "The remaining notes are on the crystal's structure and ground state.", "The magnetic order is undecided, since the lowest states are too close to rank with confidence. DFT often gives a metal weak moments that the real one lacks, so this one's may not be real.", "The moments vanish in a run with spin–orbit coupling, so the magnetic order that is given may exist only without it."]}, "run_times": {"this_property": ["r²SCAN relaxation in a fixed cell, 7 runs (10 atoms, 676 k-points, spin-polarised): from 15 s (1 step) to 43 s (3 steps) on 16 vCPUs, summing to 3.2 min."]}}